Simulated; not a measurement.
{"formula": "C15H20Cl2N2Ru", "space_group": "P-1", "property": "spin–orbit splittings at the band edges", "method": {"name": "r²SCAN with spin–orbit coupling", "program": "dft", "known_error": "In our tests on 11 semiconductors with no atom heavier than tellurium, r²SCAN's split-off energies were typically 5% under the measured ones (in Carrier and Wei, arXiv:cond-mat/0403409), while its gaps are usually too narrow, and its spin splittings have had only one test against measurement (Sakano et al., arXiv:1205.3005)."}, "notes": ["The bands, and so the gap, were made self-consistent with spin–orbit coupling, with no atom moved.", "The crystal has an inversion, which with time reversal keeps every level twofold, so no band's spins are split.", "Coordinates of k are in the reciprocal axes of the conventional cell.", "The remaining notes are on the crystal's structure and ground state.", "In a crystal of molecules, the gap in r²SCAN+rVV10 was typically 35 to 45% narrower than by G₀W₀ in our tests."], "values": {"r²SCAN_gap_without_the_coupling_eV": 2.51, "r²SCAN_gap_with_the_coupling_eV": 2.5, "valence_top_at": "zone-boundary point k = (0.5, 0.5, 0)", "conduction_bottom_at": "zone-boundary point k = (0, 0.5, 0)", "valence_spin_splitting_meV": 0, "valence_spin_splitting_coefficient_α_eV_Å": 0, "conduction_spin_splitting_meV": 0, "conduction_spin_splitting_coefficient_α_eV_Å": 0}, "structure": {"cell": {"a": 8.268, "b": 8.56, "c": 10.693, "alpha": 76.64, "beta": 87.49, "gamma": 84.48}, "sites": [["N", "2i", 0.1843, 0.0919, 0.2009], ["N", "2i", 0.1872, 0.9731, 0.045], ["H", "2i", 0.0908, 0.0837, 0.3864], ["H", "2i", 0.1007, 0.5706, 0.6066], ["H", "2i", 0.1408, 0.9128, 0.8753], ["H", "2i", 0.1432, 0.7517, 0.0144], ["H", "2i", 0.1438, 0.8671, 0.5603], ["H", "2i", 0.1826, 0.3362, 0.0921], ["H", "2i", 0.1863, 0.1823, 0.8884], ["H", "2i", 0.1966, 0.2532, 0.3154], ["H", "2i", 0.1849, 0.5691, 0.8985], ["H", "2i", 0.2543, 0.3981, 0.4793], ["H", "2i", 0.3321, 0.4702, 0.8149], ["H", "2i", 0.3435, 0.7719, 0.747], ["H", "2i", 0.3609, 0.0739, 0.4832], ["H", "2i", 0.3664, 0.4794, 0.9751], ["H", "2i", 0.4406, 0.7463, 0.0245], ["H", "2i", 0.4435, 0.9192, 0.8981], ["H", "2i", 0.4574, 0.0663, 0.3332], ["H", "2i", 0.4566, 0.5164, 0.3086], ["H", "2i", 0.4816, 0.1985, 0.7217], ["H", "2i", 0.4737, 0.324, 0.183], ["Ru", "2i", 0.1747, 0.744, 0.3264], ["C", "2i", 0.1818, 0.9432, 0.1754], ["C", "2i", 0.1884, 0.2108, 0.0895], ["C", "2i", 0.1909, 0.1358, 0.9911], ["C", "2i", 0.1971, 0.123, 0.328], ["C", "2i", 0.1946, 0.6192, 0.5383], ["C", "2i", 0.2036, 0.8561, 0.9645], ["C", "2i", 0.2192, 0.7871, 0.5121], ["C", "2i", 0.2824, 0.5219, 0.467], ["C", "2i", 0.3158, 0.5473, 0.8838], ["C", "2i", 0.34, 0.8549, 0.4234], ["C", "2i", 0.3507, 0.0341, 0.394], ["C", "2i", 0.3811, 0.8097, 0.935], ["C", "2i", 0.3968, 0.7034, 0.8376], ["C", "2i", 0.3968, 0.5897, 0.3699], ["C", "2i", 0.4309, 0.7521, 0.352], ["Cl", "2i", 0.0805, 0.5659, 0.2032], ["Cl", "2i", 0.1122, 0.1582, 0.6513]], "relaxed_in": "r²SCAN+rVV10", "starting_structure": "a measured one from the Crystallography Open Database"}, "ground_state": {"method": "r²SCAN+rVV10", "program": "dft", "energy_above_hull_meV_per_atom": 178, "magnetic_order": "none"}, "notes_on_the_results": {"notes": ["Without the coupling, neither edge is a threefold level that lies clear of the other bands, so no split-off energy is given."]}, "run_times": {"this_property": ["r²SCAN single point, 2 runs (80 atoms): 6 s (18 k-points) and 17 s (72 k-points) on 16 vCPUs (AMD EPYC).", "r²SCAN single point with band energies, 3 runs (80 atoms, 18 k-points): from 10 s (bands at 15 k-points) to 22 s (bands at 95 k-points) on 16 vCPUs (AMD EPYC), summing to 48 s.", "r²SCAN+SOC single point with band energies (80 atoms, 18 k-points, with a search for the band edges over many further k-points): 23 s on 16 vCPUs (AMD EPYC).", "Together these used 25 vCPU-minutes."]}}